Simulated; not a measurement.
{"formula": "RhP3O9", "space_group": "Cc", "property": "spin–orbit splittings at the band edges", "method": {"name": "r²SCAN with spin–orbit coupling", "program": "dft", "known_error": "In our tests on 11 semiconductors with no atom heavier than tellurium, r²SCAN's split-off energies were typically 5% under the measured ones (in Carrier and Wei, arXiv:cond-mat/0403409), while its gaps are usually too narrow, and its spin splittings have had only one test against measurement (Sakano et al., arXiv:1205.3005)."}, "notes": ["The bands, and so the gap, were made self-consistent with spin–orbit coupling, with no atom moved.", "Coordinates of k are in the reciprocal axes of the conventional cell.", "The remaining notes are on the crystal's structure and ground state.", "A real form can lie above another if it is made at high pressure or temperature. DFT can also misrank two forms, as r²SCAN puts rutile above anatase, and hcp Co above bcc.", "In our tests on compounds of Rh, Ir, Pd, Pt or Au with oxygen or a halogen, the gap in r²SCAN was typically 30 to 50% narrower than HSE06's, which may itself be too wide."], "caution": "The crystal's structure or ground state is in some doubt; see the notes after the results.", "values": {"r²SCAN_gap_without_the_coupling_eV": 2.39, "r²SCAN_gap_with_the_coupling_eV": 2.37, "valence_top_at": "near k = (0, 0.67, 0)", "conduction_bottom_at": "zone-boundary point k = (0, 1, 0)", "valence_spin_splitting_meV": 6, "valence_spin_splitting_coefficient_α_eV_Å": "under 0.05", "conduction_spin_splitting_meV": 0, "conduction_spin_splitting_coefficient_α_eV_Å": "under 0.05"}, "structure": {"cell": {"a": 13.063, "b": 19.136, "c": 9.342, "beta": 127.12}, "sites": [["Rh", "4a", 0, 0.08, 0], ["Rh", "4a", 0.0024, 0.4115, 0.0044], ["Rh", "4a", 0.479, 0.2559, 0.9684], ["P", "4a", 0.1233, 0.1961, 0.3012], ["P", "4a", 0.1265, 0.1358, 0.807], ["P", "4a", 0.1443, 0.4746, 0.8383], ["P", "4a", 0.2239, 0.3541, 0.7118], ["P", "4a", 0.2501, 0.314, 0.2545], ["P", "4a", 0.266, 0.0184, 0.7743], ["P", "4a", 0.3484, 0.1379, 0.6565], ["P", "4a", 0.3523, 0.1966, 0.1569], ["P", "4a", 0.3681, 0.4679, 0.685], ["O", "4a", 0.0058, 0.2081, 0.2904], ["O", "4a", 0.0179, 0.1126, 0.8086], ["O", "4a", 0.041, 0.4691, 0.8609], ["O", "4a", 0.0919, 0.1669, 0.6368], ["O", "4a", 0.0973, 0.1672, 0.1333], ["O", "4a", 0.1284, 0.309, 0.5572], ["O", "4a", 0.135, 0.4658, 0.2282], ["O", "4a", 0.1352, 0.3365, 0.0726], ["O", "4a", 0.1504, 0.4031, 0.7589], ["O", "4a", 0.1599, 0.0202, 0.1137], ["O", "4a", 0.2097, 0.2637, 0.3504], ["O", "4a", 0.2162, 0.1448, 0.4625], ["O", "4a", 0.2197, 0.0726, 0.8532], ["O", "4a", 0.2174, 0.189, 0.9661], ["O", "4a", 0.2724, 0.4042, 0.6271], ["O", "4a", 0.2815, 0.477, 0.029], ["O", "4a", 0.3331, 0.0622, 0.7078], ["O", "4a", 0.3354, 0.2681, 0.2246], ["O", "4a", 0.3329, 0.3228, 0.8856], ["O", "4a", 0.3351, 0.3673, 0.392], ["O", "4a", 0.3517, 0.1883, 0.7812], ["O", "4a", 0.3683, 0.019, 0.4429], ["O", "4a", 0.3666, 0.1384, 0.274], ["O", "4a", 0.3999, 0.4943, 0.8583], ["O", "4a", 0.4592, 0.1414, 0.6487], ["O", "4a", 0.4594, 0.2076, 0.1436], ["O", "4a", 0.4822, 0.4492, 0.6916]], "relaxed_in": "r²SCAN", "starting_structure": "a calculated one from the Materials Project"}, "ground_state": {"method": "r²SCAN", "program": "dft", "energy_above_hull_meV_per_atom": 8, "magnetic_order": "none"}, "notes_on_the_results": {"notes": ["Without the coupling, neither edge is a threefold level that lies clear of the other bands, so no split-off energy is given.", "Spins at the valence edge: the band's two branches lie 6.3 meV apart. The edge lies 0.109 Å⁻¹ from the zone-boundary point k = (0, 1, 0), where time reversal makes them meet, and 1.2 meV higher than the band there. Near that point they have no splitting that is linear in k, or one with a coefficient under 0.05 eV Å. The fit gives about 0.034, which is too small to be resolved here.", "Spins at the conduction edge: the band's two branches lie within 1 meV of each other. Near the zone-boundary point k = (0, 1, 0) they have no splitting that is linear in k, or one with a coefficient under 0.05 eV Å. The fit gives about 0.006, which is too small to be resolved here.", "The remaining notes are on the crystal's structure and ground state.", "The crystal lies 8 meV per atom above another structure of this formula, one built by analogy with a form of IrP₃O₉, in space group P-1."]}, "run_times": {"this_property": ["r²SCAN+SOC single point with band energies (78 atoms, 12 k-points, with a search for the band edges over many further k-points): 8.4 min on 16 vCPUs (AMD EPYC)."]}}